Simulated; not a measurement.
{"formula": "Cs2NaYbCl6", "space_group": "Fm-3m", "property": "phonon spectrum", "method": {"name": "harmonic phonons by finite displacements in r²SCAN+rVV10", "program": "The DFT code for the forces and phonopy 4.13 for the interpolation, with our own scripts for the force constants and sums"}, "notes": ["The force constants are from frozen waves at 4 distinct wavevectors, on a superlattice that is at least 14 Å across.", "Its magnetic state has less symmetry than its space group, as has any distortion that comes with it, which can split modes, and where it makes two kinds of one named point, the softer is listed.", "The LO–TO splitting is from Born charges and ε∞ found by perturbation theory with PBEsol+U, on the crystal as relaxed in PBEsol+U, with a U of 5.4 eV on Yb, so the longitudinal modes and the highest frequency are less sure than the rest.", "The optical frequencies at Γ are without the shift of the longitudinal modes.", "The zone's boundary is listed only where a wave doubles the cell.", "The dispersion's lines are in the reciprocal axes of the conventional cell, and run from Γ up to the wave that doubles the primitive cell. A point with * is interpolated, which is least sure for the lowest branches, and can make a real mode imaginary. At ζ = 0 the longitudinal modes have their shift for that direction. The moments make some equivalent directions unlike. Each line is only one of those, and its indices don't say which.", "A negative frequency is an imaginary one.", "The values leave out spin–orbit coupling.", "The remaining notes are on the crystal's structure and ground state.", "r²SCAN binds trivalent Yb too weakly, by about 0.6 eV for each Yb atom beyond its usual error, and divalent YbCl₂ by 0.4, in our tests against measurement. It also puts Yb's filled 4f levels too high, which narrows the gap of a compound of divalent Yb or closes it.", "Beside the open 4f shell of trivalent Ce, Eu or Yb, the gap in r²SCAN+rVV10 usually opens at the 4f levels, and was 4 to 8 times too narrow in our tests on five oxides.", "With spin–orbit coupling a gap in r²SCAN+rVV10 is usually too narrow, so it needn't be nearer the real one than the gap without.", "r²SCAN+rVV10 can choose the wrong magnetic order, or give one to a crystal that really has none."], "caution": "Some of these results are doubtful; see the notes after them.", "values": {"has_imaginary_modes": null, "most_imaginary_frequency_cm-1": null, "most_imaginary_at": null, "highest_frequency_cm-1": null, "optical_frequencies_at_gamma_cm-1": null, "highest_longitudinal_frequency_at_gamma_cm-1": null, "frequencies_at_zone_boundary_cm-1": null, "dispersion_cm-1": null, "density_of_states": null, "mean_frequency_cm-1": null, "zero_point_energy_meV_per_atom": null, "vibrational_entropy_J_per_K_mol_atoms": null, "isochoric_heat_capacity_J_per_K_mol_atoms": null}, "structure": {"cell": {"a": 10.569}, "sites": [["Cs", "8c", 0.25, 0.25, 0.25], ["Na", "4a", 0, 0, 0], ["Yb", "4b", 0.5, 0.5, 0.5], ["Cl", "24e", 0.2559, 0, 0]], "relaxed_in": "r²SCAN+rVV10", "starting_structure": "a calculated one from the Materials Project"}, "ground_state": {"method": "r²SCAN+rVV10", "program": "dft", "energy_above_hull_meV_per_atom": 0, "magnetic_order": "antiferromagnetic", "kind_of_order_is_decided_in_this_method": false}, "notes_on_the_results": {"notes": ["Harmonic force constants are symmetric, but those from this crystal's frozen waves depart from that by up to 1.3 eV/Å², where under 0.01 is usual. So the waves' forces are unsound, perhaps because the electrons didn't keep one state as the atoms moved, and they don't show whether the crystal would distort. None of the spectrum's numbers counts as a value.", "There are imaginary modes at 2 of the 4 wavevectors that were calculated. The lowest calculated mode is 211i cm⁻¹ at L. It has 98% of its kinetic energy on Cl. Cl moves furthest.", "The sums over the modes don't count as values, since they need every mode to be real. With every imaginary mode, which is 8.6% of all, taken as a real one of the same size, the sums over the zone give a mean frequency of 126 cm⁻¹, a zero-point energy of 23.4 meV per atom, and at 298 K an entropy of 44.1 and a heat capacity of 23.9 J/(K·mol of atoms).", "In a magnet with a gap, an imaginary mode of over half the spectrum's highest frequency may mean that the electrons' calculated state is itself unstable, or nearly so, to another order of charges or orbitals. Its size may then be far off, and it needn't show that the real crystal distorts.", "The forces are those of its calculated antiferromagnetic order at 0 K.", "The remaining notes are on the crystal's structure and ground state.", "The magnetic order is undecided, since the lowest states are too close to rank with confidence. The spins lie 7.5 Å or more apart and hardly couple, so they would be paramagnetic at all but the lowest temperatures.", "A distortion to a lower symmetry strains the crystal by up to 0.5%, which is averaged out in the structure that is given."], "on_the_method": {"known_error": "This calculation's forces are unsound, so the errors that the method had in our tests don't apply to it."}}, "run_times": {"this_property": ["r²SCAN+rVV10 single point, 21 runs (spin-polarised): from 97 s (20 atoms, 108 k-points) to 51 min (40 atoms, 54 k-points) on 16 vCPUs (AMD EPYC), summing to 7.8 h.", "r²SCAN+rVV10 single point, 14 runs (40 atoms, 54 k-points, spin-polarised): 19 to 49 min each on 32 vCPUs, summing to 8.0 h.", "r²SCAN+rVV10 single point, with its SCF unconverged, 18 runs (40 atoms, 54 k-points, spin-polarised): 46 min to 1.7 h each on 16 vCPUs (AMD EPYC), summing to 18 h.", "PBEsol+U single point, 10 runs (20 atoms, spin-polarised): from 20 s (25 k-points) to 9.8 min (18 k-points) on 4 vCPUs (AMD EPYC), summing to 17 min.", "PBEsol+U single point (20 atoms, 120 k-points, spin-polarised): 1.8 min on 16 vCPUs (AMD EPYC).", "PBEsol+U search for the lowest filling of the orbitals, 3 runs (20 atoms, 4 k-points, spin-polarised, light settings): 16 s to 4.0 min each on 4 vCPUs (AMD EPYC), summing to 7.8 min.", "PBEsol+U relaxation, 4 runs (20 atoms, spin-polarised): from 2.1 min (32 k-points, 4 steps) to 2.6 min (32 k-points, 6 steps) on 16 vCPUs (AMD EPYC), summing to 9.7 min.", "PBEsol+U single point with band energies, 2 runs (20 atoms, 64 k-points, spin-polarised): 78 s (bands at 95 k-points) and 1.8 min (bands at 144 k-points) on 16 vCPUs (AMD EPYC).", "PBEsol+U DFPT permittivity and Born charges with their ground state (20 atoms, 48 k-points, 96-point k-mesh for the field's response in a reduced basis, spin-polarised): 11 min on 16 vCPUs (AMD EPYC).", "phonopy, phonon spectrum and thermal properties from given force constants (10 atoms): 3 s on 4 vCPUs (AMD EPYC).", "phonopy, phonon density of states from given force constants (10 atoms): 2 s on 4 vCPUs (AMD EPYC).", "phonopy, phonon dispersion from given force constants (10 atoms): 2 s on 4 vCPUs (AMD EPYC).", "Together these used 676 vCPU-hours."]}}